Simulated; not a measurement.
{"formula": "SrCu6Sn6", "space_group": "Immm", "property": "Mössbauer parameters", "of": {"nucleus": "119Sn"}, "method": {"name": "r²SCAN", "program": "dft", "known_error": "In our tests its isomer shifts missed 27 measured ones by 0.12 mm/s on average, and its splittings were typically a quarter off, and too large for tin(II)."}, "notes": ["The parameters are for atoms at rest. Velocities are for the γ ray of 23.87 keV. The splitting has the sign of eQVzz, for the excited level's tabulated quadrupole moment Q of −132 mb (Stone, IAEA, INDC(NDS)-0833, 2021). A site's number counts its element's sites in the structure's order.", "The isomer shift is against CaSnO₃ or SnO₂, from the density at the nucleus by a straight line that is fitted to the measured shifts of 27 sites. How well it ranks similar crystals hasn't been tested.", "Spin–orbit coupling is left out, which can move the gradients at and beside Sn. In our tests it moved some heavy elements' by next to nothing, and Bi's in Bi₂Se₃ by over half.", "Where the asymmetry is near 1, the signs and Vzz's axis say little.", "The remaining notes are on the crystal's structure and ground state.", "r²SCAN puts grey tin, the reference for Sn, about 0.1 eV per atom too far below white tin, the metal (against the real difference in Mehl et al., arXiv:2010.07168). So a metal's formation energy can be about 0.1 eV too high for each Sn atom, as our fit to measured intermetallics also finds, with a wide scatter. That changes its energy above the hull only where elemental Sn is a competing phase."], "structure": {"cell": {"a": 5.618, "b": 9.035, "c": 9.673}, "sites": [["Sr", "2a", 0, 0, 0], ["Cu", "4h", 0, 0.252, 0.5], ["Cu", "8k", 0.25, 0.25, 0.25], ["Sn", "4g", 0, 0.3413, 0], ["Sn", "4i", 0, 0, 0.3389], ["Sn", "4j", 0.5, 0, 0.1721]], "relaxed_in": "r²SCAN", "starting_structure": "a calculated one from the Alexandria database"}, "values": {"sites": {"Sn1": {"isomer_shift_mm_per_s": 2.27, "quadrupole_splitting_mm_per_s": 0.85, "Vzz_1e21_V_per_m2": -10.2, "asymmetry": 0.06, "Vzz_axis": "along b (along its bonds to Sn and Sr)"}, "Sn2": {"isomer_shift_mm_per_s": 2.31, "quadrupole_splitting_mm_per_s": 1.35, "Vzz_1e21_V_per_m2": -14.4, "asymmetry": 0.91, "Vzz_axis": "along b"}, "Sn3": {"isomer_shift_mm_per_s": 2.07, "quadrupole_splitting_mm_per_s": -1.02, "Vzz_1e21_V_per_m2": 12.1, "asymmetry": 0.28, "Vzz_axis": "along c"}}, "mean_isomer_shift_mm_per_s": 2.22}, "ground_state": {"method": "r²SCAN", "program": "dft", "energy_above_hull_meV_per_atom": 137, "magnetic_order": "none"}, "notes_on_the_results": {"notes": ["By Löwdin's projections, Sn1's valence shell holds 1.53 s and 2.88 p electrons, of which the p orbital along the axis of Vzz holds 0.95 electrons, and the two across it 0.96 each on average; Sn2's valence shell holds 1.57 s and 2.81 p electrons, of which the p orbital along the axis of Vzz holds 1.14 electrons, and the two across it 0.83 each on average; Sn3's valence shell holds 1.48 s and 2.96 p electrons, of which the p orbital along the axis of Vzz holds 0.85 electrons, and the two across it 1.06 each on average. These counts move charge from anions to cations, so they compare only between sites with like neighbours, and to about 0.03 electron. In our tests such counts followed large changes of a gradient, but not always those of about 10%. In a few test crystals an s electron was worth about +3.6 mm/s of shift, and a p electron −0.4."]}, "run_times": {"this_property": ["r²SCAN single point with electric field gradients, 2 runs (13 atoms): 23 s (360 k-points) and 33 s (768 k-points) on 16 vCPUs (Intel Xeon).", "r²SCAN single point (13 atoms, 360 k-points): 11 s on 16 vCPUs (AMD EPYC).", "Together these used 18 vCPU-minutes."]}}